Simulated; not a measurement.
{"material": "amorphous Hf₀.₆Sc₀.₄O₁.₅₄N₀.₁₇ on GaN", "family": "amorphous insulators on GaN and silicon carbide", "design": {"channel": "GaN", "host": "Hf", "guest": "Sc", "share": 0.4, "nitrogen": 0.1}, "what": "one periodic stack of amorphous Hf₀.₆Sc₀.₄O₁.₅₄N₀.₁₇ and GaN(0001), with two interfaces", "formula": "Ga120Hf24Sc16H18N128O69", "method": "Quenched from the melt with the learned potential PET-MAD, and partly relaxed in r²SCAN with the channel's inner planes held. The barriers use this stack's line-up, HSE06 edges for the channel, and dielectric-dependent PBE0 edges for the vibrating glass. The channel is two mirrored halves, whose backs are capped with hydrogen and face each other across a gap.", "check_against_measurements": {"summary": "Barriers for holes were compared with 18 photoemission values from three groups, mostly of simple oxides on GaN. A change of insulator within one group's values was 0.63 eV off, against 1.03 eV for predicting no change, but among the metal oxides alone it was hardly better than predicting no change. Barriers for electrons failed the same check (1.6 eV off, no better than no change), and oxynitrides, the interface's own dipole and the other properties are unchecked.", "properties": {"barrier for holes": {"bar": "missed, with an error in a change of 0.63 eV, where 0.5 was allowed and predicting no change gives 1.03", "least_change_taken_as_resolved": "0.65 eV"}}, "failed": {"barrier for electrons": "an error in a change of 1.63 eV, against a bar of 0.50 and 1.60 for predicting no change"}}, "known_limit": "Against 12 measured cases on GaN and SiC, ten of this method's conduction edges were within about 0.8 eV, as often high as low. MgO's was about 3 eV too low, and that of an oxide of Al and Ti 1.5 eV too high. So a change in the barrier for electrons between insulators was no better than predicting none.", "caveats": ["By our own rule, a cell is partly crystallised if its cations' strongest Bragg peak is over half a perfect crystal's. Glassy ones have 0.15 to 0.4 of it, and some lie between.", "The hybrid's gaps of these glasses can miss those of real films by about 2 eV either way. Silica's is 9.9 eV against a measured 8.9 (Afanas'ev and Stesmans, 2000), and MgO's barriers on GaN are 2.3 eV for holes and 0.1 for electrons, against a measured 1.2 and 2.8 (Supardan and colleagues, 2019)."], "against_photoemission": "This very pair wasn't compared. In the check's HfO₂ on GaN, the barrier for holes is 0.31 eV above the median of 2 series of measurements (whose values span 1.3 eV). Nitrogen moves the valence edge, and this design may miss by another amount.", "quench_ps": 13.8, "partly_crystallised": false, "strongest_bragg_peak_of_the_cations": 0.341, "barriers_ev": {"electrons": 1.503, "holes": 0.424}, "r2scan_gap_at_one_k_point_ev": 2.067, "largest_force_left_ev_angstrom": 0.034, "structure_from_learned_potential": {"lattice_angstrom": [[9.567, 5.524, 0.0], [-9.567, 5.524, 0.0], [0.0, 0.0, 44.454]], "sites_fractional": [["Ga", 0.9955, 0.499, 0.6293], ["Ga", 0.1609, 0.8315, 0.6298], ["Ga", 0.9919, 0.9973, 0.6318], ["Ga", 0.1611, 0.3322, 0.6291], ["Ga", 0.3297, 0.6656, 0.6279], ["Ga", 0.3311, 0.1697, 0.6304], ["Ga", 0.4976, 0.5032, 0.6303], ["Ga", 0.6622, 0.8359, 0.6326], ["Ga", 0.491, 0.003, 0.634], ["Ga", 0.6645, 0.3361, 0.63], ["Ga", 0.8282, 0.6652, 0.631], ["Ga", 0.8279, 0.1642, 0.6308], ["N", 0.1623, 0.6663, 0.6154], ["N", 0.3273, 0.0004, 0.6172], ["N", 0.1603, 0.1632, 0.617], ["N", 0.3289, 0.4977, 0.6153], ["N", 0.4967, 0.839, 0.6176], ["N", 0.4981, 0.3362, 0.6163], ["N", 0.6643, 0.6702, 0.6172], ["N", 0.8281, 0.9991, 0.6167], ["N", 0.6606, 0.1652, 0.6175], ["N", 0.8307, 0.5016, 0.6158], ["N", 0.9945, 0.8322, 0.6167], ["N", 0.9938, 0.3308, 0.6161], ["Ga", 0.166, 0.6668, 0.572], ["Ga", 0.3333, 0.0, 0.573], ["Ga", 0.1656, 0.1655, 0.5728], ["Ga", 0.3329, 0.4994, 0.5719], ["Ga", 0.5007, 0.8354, 0.5732], ["Ga", 0.5, 0.3339, 0.5725], ["Ga", 0.6667, 0.6676, 0.573], ["Ga", 0.8327, 0.9997, 0.5729], ["Ga", 0.6656, 0.1659, 0.5732], ["Ga", 0.8331, 0.5005, 0.5723], ["Ga", 0.9992, 0.8332, 0.5728], ["Ga", 0.9989, 0.3327, 0.5723], ["N", 0.0, 0.5, 0.5583], ["N", 0.1667, 0.8333, 0.5583], ["N", 0.0, 0.0, 0.5583], ["N", 0.1667, 0.3333, 0.5583], ["N", 0.3333, 0.6667, 0.5583], ["N", 0.3333, 0.1667, 0.5583], ["N", 0.5, 0.5, 0.5583], ["N", 0.6667, 0.8333, 0.5583], ["N", 0.5, 0.0, 0.5583], ["N", 0.6667, 0.3333, 0.5583], ["N", 0.8333, 0.6667, 0.5583], ["N", 0.8333, 0.1667, 0.5583], ["Ga", 0.0, 0.5, 0.5143], ["Ga", 0.1667, 0.8333, 0.5143], ["Ga", 0.0, 0.0, 0.5143], ["Ga", 0.1667, 0.3333, 0.5143], ["Ga", 0.3333, 0.6667, 0.5143], ["Ga", 0.3333, 0.1667, 0.5143], ["Ga", 0.5, 0.5, 0.5143], ["Ga", 0.6667, 0.8333, 0.5143], ["Ga", 0.5, 0.0, 0.5143], ["Ga", 0.6667, 0.3333, 0.5143], ["Ga", 0.8333, 0.6667, 0.5143], ["Ga", 0.8333, 0.1667, 0.5143], ["N", 0.1667, 0.6667, 0.4999], ["N", 0.3333, 1.0, 0.4999], ["N", 0.1667, 0.1667, 0.4999], ["N", 0.3333, 0.5, 0.4999], ["N", 0.5, 0.8333, 0.4999], ["N", 0.5, 0.3333, 0.4999], ["N", 0.6667, 0.6667, 0.4999], ["N", 0.8333, 1.0, 0.4999], ["N", 0.6667, 0.1667, 0.4999], ["N", 0.8333, 0.5, 0.4999], ["N", 0.0, 0.8333, 0.4999], ["N", 1.0, 0.3333, 0.4999], ["Ga", 0.1667, 0.6667, 0.4559], ["Ga", 0.3333, 1.0, 0.4559], ["Ga", 0.1667, 0.1667, 0.4559], ["Ga", 0.3333, 0.5, 0.4559], ["Ga", 0.5, 0.8333, 0.4559], ["Ga", 0.5, 0.3333, 0.4559], ["Ga", 0.6667, 0.6667, 0.4559], ["Ga", 0.8333, 1.0, 0.4559], ["Ga", 0.6667, 0.1667, 0.4559], ["Ga", 0.8333, 0.5, 0.4559], ["Ga", 0.0, 0.8333, 0.4559], ["Ga", 1.0, 0.3333, 0.4559], ["N", 0.0, 0.5, 0.4415], ["N", 0.1667, 0.8333, 0.4415], ["N", 0.0, 0.0, 0.4415], ["N", 0.1667, 0.3333, 0.4415], ["N", 0.3333, 0.6667, 0.4415], ["N", 0.3333, 0.1667, 0.4415], ["N", 0.5, 0.5, 0.4415], ["N", 0.6667, 0.8333, 0.4415], ["N", 0.5, 0.0, 0.4415], ["N", 0.6667, 0.3333, 0.4415], ["N", 0.8333, 0.6667, 0.4415], ["N", 0.8333, 0.1667, 0.4415], ["Ga", 0.0, 0.5, 0.3975], ["Ga", 0.1667, 0.8333, 0.3975], ["Ga", 0.0, 0.0, 0.3975], ["Ga", 0.1667, 0.3333, 0.3975], ["Ga", 0.3333, 0.6667, 0.3975], ["Ga", 0.3333, 0.1667, 0.3975], ["Ga", 0.5, 0.5, 0.3975], ["Ga", 0.6667, 0.8333, 0.3975], ["Ga", 0.5, 0.0, 0.3975], ["Ga", 0.6667, 0.3333, 0.3975], ["Ga", 0.8333, 0.6667, 0.3975], ["Ga", 0.8333, 0.1667, 0.3975], ["N", 0.1667, 0.6667, 0.3831], ["N", 0.3333, 1.0, 0.3831], ["N", 0.1667, 0.1667, 0.3831], ["N", 0.3333, 0.5, 0.3831], ["N", 0.5, 0.8333, 0.3831], ["N", 0.5, 0.3333, 0.3831], ["N", 0.6667, 0.6667, 0.3831], ["N", 0.8333, 1.0, 0.3831], ["N", 0.6667, 0.1667, 0.3831], ["N", 0.8333, 0.5, 0.3831], ["N", 0.0, 0.8333, 0.3831], ["N", 1.0, 0.3333, 0.3831], ["H", 0.3333, 1.0, 0.3601], ["H", 0.1667, 0.1667, 0.3601], ["H", 0.3333, 0.5, 0.3601], ["H", 0.5, 0.8333, 0.3601], ["H", 0.6667, 0.6667, 0.3601], ["H", 0.6667, 0.1667, 0.3601], ["H", 0.8333, 0.5, 0.3601], ["H", 0.0, 0.8333, 0.3601], ["H", 1.0, 0.3333, 0.3601], ["Ga", 0.9976, 0.494, 0.9981], ["Ga", 0.1663, 0.8303, 0.9995], ["Ga", 0.9995, 0.9957, 0.0034], ["Ga", 0.1644, 0.3299, 0.9998], ["Ga", 0.3299, 0.663, 0.0003], ["Ga", 0.3303, 0.1631, 0.9984], ["Ga", 0.4998, 0.5014, 0.9999], ["Ga", 0.667, 0.8316, 0.0018], ["Ga", 0.5022, 0.9987, 0.9994], ["Ga", 0.6666, 0.3309, 0.9997], ["Ga", 0.8347, 0.6654, 0.9987], ["Ga", 0.8332, 0.165, 0.9994], ["N", 0.1635, 0.663, 0.0138], ["N", 0.3325, 0.9983, 0.0134], ["N", 0.1676, 0.1647, 0.0147], ["N", 0.3326, 0.4975, 0.0144], ["N", 0.4983, 0.8302, 0.014], ["N", 0.4974, 0.3306, 0.0125], ["N", 0.6686, 0.6649, 0.0148], ["N", 0.8326, 0.9993, 0.0149], ["N", 0.6659, 0.1653, 0.0143], ["N", 0.8331, 0.4982, 0.0137], ["N", 0.0005, 0.8284, 0.015], ["N", 0.9989, 0.3312, 0.0146], ["Ga", 0.1658, 0.6659, 0.058], ["Ga", 0.3332, 0.9999, 0.0579], ["Ga", 0.1677, 0.1672, 0.0586], ["Ga", 0.3333, 0.4996, 0.0583], ["Ga", 0.4995, 0.833, 0.0583], ["Ga", 0.4997, 0.3328, 0.0577], ["Ga", 0.6673, 0.6662, 0.0585], ["Ga", 0.833, 0.0006, 0.0588], ["Ga", 0.6668, 0.1667, 0.0582], ["Ga", 0.8338, 0.5, 0.0578], ["Ga", 1.0, 0.8317, 0.0587], ["Ga", 0.9998, 0.3333, 0.0582], ["N", 0.0, 0.5, 0.0728], ["N", 0.1667, 0.8333, 0.0728], ["N", 0.0, 0.0, 0.0728], ["N", 0.1667, 0.3333, 0.0728], ["N", 0.3333, 0.6667, 0.0728], ["N", 0.3333, 0.1667, 0.0728], ["N", 0.5, 0.5, 0.0728], ["N", 0.6667, 0.8333, 0.0728], ["N", 0.5, 0.0, 0.0728], ["N", 0.6667, 0.3333, 0.0728], ["N", 0.8333, 0.6667, 0.0728], ["N", 0.8333, 0.1667, 0.0728], ["Ga", 0.0, 0.5, 0.1168], ["Ga", 0.1667, 0.8333, 0.1168], ["Ga", 0.0, 0.0, 0.1168], ["Ga", 0.1667, 0.3333, 0.1168], ["Ga", 0.3333, 0.6667, 0.1168], ["Ga", 0.3333, 0.1667, 0.1168], ["Ga", 0.5, 0.5, 0.1168], ["Ga", 0.6667, 0.8333, 0.1168], ["Ga", 0.5, 0.0, 0.1168], ["Ga", 0.6667, 0.3333, 0.1168], ["Ga", 0.8333, 0.6667, 0.1168], ["Ga", 0.8333, 0.1667, 0.1168], ["N", 0.1667, 0.6667, 0.1312], ["N", 0.3333, 1.0, 0.1312], ["N", 0.1667, 0.1667, 0.1312], ["N", 0.3333, 0.5, 0.1312], ["N", 0.5, 0.8333, 0.1312], ["N", 0.5, 0.3333, 0.1312], ["N", 0.6667, 0.6667, 0.1312], ["N", 0.8333, 1.0, 0.1312], ["N", 0.6667, 0.1667, 0.1312], ["N", 0.8333, 0.5, 0.1312], ["N", 0.0, 0.8333, 0.1312], ["N", 1.0, 0.3333, 0.1312], ["Ga", 0.1667, 0.6667, 0.1753], ["Ga", 0.3333, 1.0, 0.1753], ["Ga", 0.1667, 0.1667, 0.1753], ["Ga", 0.3333, 0.5, 0.1753], ["Ga", 0.5, 0.8333, 0.1753], ["Ga", 0.5, 0.3333, 0.1753], ["Ga", 0.6667, 0.6667, 0.1753], ["Ga", 0.8333, 1.0, 0.1753], ["Ga", 0.6667, 0.1667, 0.1753], ["Ga", 0.8333, 0.5, 0.1753], ["Ga", 0.0, 0.8333, 0.1753], ["Ga", 1.0, 0.3333, 0.1753], ["N", 0.0, 0.5, 0.1897], ["N", 0.1667, 0.8333, 0.1897], ["N", 0.0, 0.0, 0.1897], ["N", 0.1667, 0.3333, 0.1897], ["N", 0.3333, 0.6667, 0.1897], ["N", 0.3333, 0.1667, 0.1897], ["N", 0.5, 0.5, 0.1897], ["N", 0.6667, 0.8333, 0.1897], ["N", 0.5, 0.0, 0.1897], ["N", 0.6667, 0.3333, 0.1897], ["N", 0.8333, 0.6667, 0.1897], ["N", 0.8333, 0.1667, 0.1897], ["Ga", 0.0, 0.5, 0.2337], ["Ga", 0.1667, 0.8333, 0.2337], ["Ga", 0.0, 0.0, 0.2337], ["Ga", 0.1667, 0.3333, 0.2337], ["Ga", 0.3333, 0.6667, 0.2337], ["Ga", 0.3333, 0.1667, 0.2337], ["Ga", 0.5, 0.5, 0.2337], ["Ga", 0.6667, 0.8333, 0.2337], ["Ga", 0.5, 0.0, 0.2337], ["Ga", 0.6667, 0.3333, 0.2337], ["Ga", 0.8333, 0.6667, 0.2337], ["Ga", 0.8333, 0.1667, 0.2337], ["N", 0.1667, 0.6667, 0.2481], ["N", 0.3333, 1.0, 0.2481], ["N", 0.1667, 0.1667, 0.2481], ["N", 0.3333, 0.5, 0.2481], ["N", 0.5, 0.8333, 0.2481], ["N", 0.5, 0.3333, 0.2481], ["N", 0.6667, 0.6667, 0.2481], ["N", 0.8333, 1.0, 0.2481], ["N", 0.6667, 0.1667, 0.2481], ["N", 0.8333, 0.5, 0.2481], ["N", 0.0, 0.8333, 0.2481], ["N", 1.0, 0.3333, 0.2481], ["H", 0.3333, 1.0, 0.271], ["H", 0.1667, 0.1667, 0.271], ["H", 0.3333, 0.5, 0.271], ["H", 0.5, 0.8333, 0.271], ["H", 0.6667, 0.6667, 0.271], ["H", 0.6667, 0.1667, 0.271], ["H", 0.8333, 0.5, 0.271], ["H", 0.0, 0.8333, 0.271], ["H", 1.0, 0.3333, 0.271], ["O", 0.65, 0.837, 0.6742], ["Sc", 0.0885, 0.4893, 0.8646], ["O", 0.3728, 0.0353, 0.8018], ["O", 0.3228, 0.6602, 0.6691], ["O", 0.954, 0.5383, 0.8445], ["N", 0.9984, 0.4874, 0.9546], ["O", 0.9908, 0.6489, 0.7183], ["Hf", 0.8229, 0.309, 0.932], ["O", 0.5519, 0.8312, 0.836], ["Hf", 0.3606, 0.0958, 0.7093], ["N", 0.2918, 0.2256, 0.7297], ["N", 0.844, 0.6742, 0.955], ["Hf", 0.9896, 0.1559, 0.8744], ["O", 0.8642, 0.6942, 0.7902], ["N", 0.1572, 0.3166, 0.9575], ["N", 0.5643, 0.8317, 0.901], ["O", 0.5141, 0.3732, 0.9007], ["Hf", 0.83, 0.8444, 0.9361], ["O", 0.2567, 0.7034, 0.8401], ["Sc", 0.7217, 0.004, 0.8161], ["Sc", 0.2663, 0.1332, 0.8126], ["O", 0.4411, 0.2876, 0.7879], ["O", 0.3468, 0.7438, 0.7234], ["Hf", 0.6567, 0.4956, 0.9338], ["O", 0.825, 0.4959, 0.9086], ["Hf", 0.0083, 0.6617, 0.9334], ["Sc", 0.3469, 0.9896, 0.9375], ["O", 0.1548, 0.3234, 0.6713], ["Sc", 0.4911, 0.6843, 0.9346], ["O", 0.1291, 0.8685, 0.8355], ["O", 0.1831, 0.2326, 0.7823], ["Hf", 0.5851, 0.0002, 0.8807], ["O", 0.109, 0.6827, 0.7755], ["O", 0.6902, 0.0583, 0.7267], ["O", 0.7718, 0.0092, 0.8615], ["O", 0.7823, 0.8748, 0.7961], ["O", 0.3424, 0.1995, 0.6716], ["O", 0.3837, 0.7622, 0.7846], ["O", 0.6855, 0.3504, 0.6712], ["O", 0.1466, 0.6271, 0.9008], ["Sc", 0.9977, 0.3222, 0.697], ["Sc", 0.242, 0.8258, 0.8042], ["Hf", 0.0946, 0.0832, 0.7474], ["O", 0.8223, 0.1725, 0.9584], ["O", 0.8411, 0.3448, 0.7201], ["O", 0.5042, 0.5841, 0.8527], ["Sc", 0.2073, 0.5858, 0.7598], ["O", 0.8965, 0.1455, 0.7913], ["Hf", 0.5064, 0.8892, 0.751], ["O", 0.4113, 0.0003, 0.7439], ["O", 0.9923, 0.3348, 0.9016], ["O", 0.3426, 0.5244, 0.9074], ["O", 0.0055, 0.4958, 0.6708], ["O", 0.8317, 0.6535, 0.6734], ["Hf", 0.323, 0.3548, 0.6946], ["Hf", 0.8261, 0.2228, 0.7604], ["O", 0.9726, 0.1645, 0.7277], ["O", 0.0179, 0.768, 0.8947], ["Sc", 0.8469, 0.6052, 0.8694], ["Hf", 0.5393, 0.2496, 0.8706], ["O", 0.6222, 0.1444, 0.8434], ["Hf", 0.9571, 0.8795, 0.8176], ["O", 0.4788, 0.0421, 0.6754], ["O", 0.1579, 0.9634, 0.7208], ["O", 0.5216, 0.5266, 0.9579], ["O", 0.1464, 0.8136, 0.6717], ["O", 0.3042, 0.1369, 0.9547], ["O", 0.679, 0.3476, 0.957], ["Hf", 0.1381, 0.1508, 0.9368], ["O", 0.8249, 0.7644, 0.8513], ["Sc", 0.3802, 0.4055, 0.7661], ["O", 0.3818, 0.9783, 0.8886], ["Sc", 0.4832, 0.6803, 0.6981], ["O", 0.4925, 0.9949, 0.9584], ["N", 0.2246, 0.4298, 0.8439], ["O", 0.2708, 0.4891, 0.7877], ["Sc", 0.9006, 0.5566, 0.7704], ["N", 0.7442, 0.332, 0.7833], ["O", 0.9455, 0.2882, 0.8425], ["Hf", 0.086, 0.3133, 0.807], ["O", 0.5578, 0.2415, 0.7262], ["O", 0.9955, 0.9801, 0.9617], ["O", 0.9577, 0.9615, 0.6728], ["O", 0.6567, 0.1849, 0.9022], ["O", 0.4841, 0.5149, 0.6715], ["Sc", 0.6635, 0.1769, 0.6951], ["O", 0.6724, 0.8264, 0.9595], ["Hf", 0.1703, 0.6586, 0.6947], ["Sc", 0.1954, 0.8044, 0.8728], ["O", 0.0135, 0.4045, 0.776], ["O", 0.9295, 0.0128, 0.9084], ["O", 0.3193, 0.6433, 0.9582], ["O", 0.3975, 0.5093, 0.726], ["O", 0.3756, 0.2393, 0.8501], ["Hf", 0.7947, 0.4949, 0.7034], ["O", 0.6201, 0.7958, 0.7344], ["O", 0.0442, 0.0885, 0.8353], ["O", 0.6993, 0.676, 0.9061], ["O", 0.6278, 0.0513, 0.7812], ["N", 0.1804, 0.2238, 0.8942], ["Hf", 0.1673, 0.4762, 0.9336], ["O", 0.5358, 0.5994, 0.7859], ["O", 0.1705, 0.826, 0.9559], ["O", 0.0995, 0.9747, 0.7835], ["O", 0.685, 0.4154, 0.8512], ["O", 0.1341, 0.4914, 0.7198], ["Hf", 0.5288, 0.1816, 0.7737], ["Sc", 0.7979, 0.9724, 0.7049], ["Hf", 0.3905, 0.6295, 0.8222], ["O", 0.8935, 0.8819, 0.731], ["Hf", 0.6529, 0.7695, 0.8686], ["O", 0.7347, 0.5606, 0.7393], ["Sc", 0.794, 0.3396, 0.8295], ["Hf", 0.9881, 0.8259, 0.6982], ["O", 0.8246, 0.1586, 0.6731], ["Hf", 0.7137, 0.714, 0.7655], ["Hf", 0.346, 0.3941, 0.8757]]}, "structure_after_r2scan": {"lattice_angstrom": [[9.567, 5.524, 0.0], [-9.567, 5.524, 0.0], [0.0, 0.0, 44.454]], "sites_fractional": [["Ga", 0.9996, 0.5015, 0.6297], ["Ga", 0.1649, 0.8342, 0.6304], ["Ga", 0.9957, 0.9988, 0.6323], ["Ga", 0.1654, 0.334, 0.6296], ["Ga", 0.3338, 0.6677, 0.6284], ["Ga", 0.335, 0.1718, 0.6307], ["Ga", 0.5019, 0.5052, 0.6307], ["Ga", 0.666, 0.8375, 0.6329], ["Ga", 0.495, 0.005, 0.6343], ["Ga", 0.6686, 0.3383, 0.6302], ["Ga", 0.8324, 0.6671, 0.6315], ["Ga", 0.8321, 0.1661, 0.6311], ["N", 0.1665, 0.6689, 0.6158], ["N", 0.3313, 0.0027, 0.6174], ["N", 0.1638, 0.1651, 0.6172], ["N", 0.3329, 0.4998, 0.6157], ["N", 0.5006, 0.8407, 0.6177], ["N", 0.502, 0.3382, 0.6165], ["N", 0.6683, 0.6719, 0.6174], ["N", 0.832, 0.0008, 0.6169], ["N", 0.6645, 0.1672, 0.6177], ["N", 0.8347, 0.5037, 0.616], ["N", 0.9983, 0.834, 0.617], ["N", 0.9982, 0.3331, 0.6164], ["Ga", 0.1665, 0.6671, 0.5723], ["Ga", 0.3337, 0.0003, 0.5731], ["Ga", 0.1658, 0.1657, 0.573], ["Ga", 0.3334, 0.4997, 0.5722], ["Ga", 0.5012, 0.8357, 0.5734], ["Ga", 0.5004, 0.3342, 0.5727], ["Ga", 0.6673, 0.6679, 0.5732], ["Ga", 0.8331, 0.9998, 0.5731], ["Ga", 0.666, 0.1661, 0.5734], ["Ga", 0.8335, 0.5008, 0.5725], ["Ga", 0.9996, 0.8334, 0.573], ["Ga", 0.9995, 0.333, 0.5726], ["N", 0.0, 0.5, 0.5583], ["N", 0.1667, 0.8333, 0.5583], ["N", 0.0, 0.0, 0.5583], ["N", 0.1667, 0.3333, 0.5583], ["N", 0.3333, 0.6667, 0.5583], ["N", 0.3333, 0.1667, 0.5583], ["N", 0.5, 0.5, 0.5583], ["N", 0.6667, 0.8333, 0.5583], ["N", 0.5, 0.0, 0.5583], ["N", 0.6667, 0.3333, 0.5583], ["N", 0.8333, 0.6667, 0.5583], ["N", 0.8333, 0.1667, 0.5583], ["Ga", 0.0, 0.5, 0.5143], ["Ga", 0.1667, 0.8333, 0.5143], ["Ga", 0.0, 0.0, 0.5143], ["Ga", 0.1667, 0.3333, 0.5143], ["Ga", 0.3333, 0.6667, 0.5143], ["Ga", 0.3333, 0.1667, 0.5143], ["Ga", 0.5, 0.5, 0.5143], ["Ga", 0.6667, 0.8333, 0.5143], ["Ga", 0.5, 0.0, 0.5143], ["Ga", 0.6667, 0.3333, 0.5143], ["Ga", 0.8333, 0.6667, 0.5143], ["Ga", 0.8333, 0.1667, 0.5143], ["N", 0.1667, 0.6667, 0.4999], ["N", 0.3333, 1.0, 0.4999], ["N", 0.1667, 0.1667, 0.4999], ["N", 0.3333, 0.5, 0.4999], ["N", 0.5, 0.8333, 0.4999], ["N", 0.5, 0.3333, 0.4999], ["N", 0.6667, 0.6667, 0.4999], ["N", 0.8333, 1.0, 0.4999], ["N", 0.6667, 0.1667, 0.4999], ["N", 0.8333, 0.5, 0.4999], ["N", 0.0, 0.8333, 0.4999], ["N", 1.0, 0.3333, 0.4999], ["Ga", 0.1667, 0.6667, 0.4559], ["Ga", 0.3333, 1.0, 0.4559], ["Ga", 0.1667, 0.1667, 0.4559], ["Ga", 0.3333, 0.5, 0.4559], ["Ga", 0.5, 0.8333, 0.4559], ["Ga", 0.5, 0.3333, 0.4559], ["Ga", 0.6667, 0.6667, 0.4559], ["Ga", 0.8333, 1.0, 0.4559], ["Ga", 0.6667, 0.1667, 0.4559], ["Ga", 0.8333, 0.5, 0.4559], ["Ga", 0.0, 0.8333, 0.4559], ["Ga", 1.0, 0.3333, 0.4559], ["N", 0.0, 0.5, 0.4415], ["N", 0.1667, 0.8333, 0.4415], ["N", 0.0, 0.0, 0.4415], ["N", 0.1667, 0.3333, 0.4415], ["N", 0.3333, 0.6667, 0.4415], ["N", 0.3333, 0.1667, 0.4415], ["N", 0.5, 0.5, 0.4415], ["N", 0.6667, 0.8333, 0.4415], ["N", 0.5, 0.0, 0.4415], ["N", 0.6667, 0.3333, 0.4415], ["N", 0.8333, 0.6667, 0.4415], ["N", 0.8333, 0.1667, 0.4415], ["Ga", 0.0, 0.5, 0.3975], ["Ga", 0.1667, 0.8333, 0.3975], ["Ga", 0.0, 0.0, 0.3975], ["Ga", 0.1667, 0.3333, 0.3975], ["Ga", 0.3333, 0.6667, 0.3975], ["Ga", 0.3333, 0.1667, 0.3975], ["Ga", 0.5, 0.5, 0.3975], ["Ga", 0.6667, 0.8333, 0.3975], ["Ga", 0.5, 0.0, 0.3975], ["Ga", 0.6667, 0.3333, 0.3975], ["Ga", 0.8333, 0.6667, 0.3975], ["Ga", 0.8333, 0.1667, 0.3975], ["N", 0.1667, 0.6667, 0.3831], ["N", 0.3333, 1.0, 0.3831], ["N", 0.1667, 0.1667, 0.3831], ["N", 0.3333, 0.5, 0.3831], ["N", 0.5, 0.8333, 0.3831], ["N", 0.5, 0.3333, 0.3831], ["N", 0.6667, 0.6667, 0.3831], ["N", 0.8333, 1.0, 0.3831], ["N", 0.6667, 0.1667, 0.3831], ["N", 0.8333, 0.5, 0.3831], ["N", 0.0, 0.8333, 0.3831], ["N", 1.0, 0.3333, 0.3831], ["H", 0.3333, 1.0, 0.3601], ["H", 0.1667, 0.1667, 0.3601], ["H", 0.3333, 0.5, 0.3601], ["H", 0.5, 0.8333, 0.3601], ["H", 0.6667, 0.6667, 0.3601], ["H", 0.6667, 0.1667, 0.3601], ["H", 0.8333, 0.5, 0.3601], ["H", 0.0, 0.8333, 0.3601], ["H", 1.0, 0.3333, 0.3601], ["Ga", 0.0002, 0.4947, 0.9979], ["Ga", 0.1681, 0.831, 0.9999], ["Ga", 0.9999, 0.9961, 0.0034], ["Ga", 0.1655, 0.3299, 0.0001], ["Ga", 0.3315, 0.663, 0.0002], ["Ga", 0.3311, 0.1622, 0.9985], ["Ga", 0.5018, 0.5019, 0.9997], ["Ga", 0.6687, 0.8315, 0.0023], ["Ga", 0.5029, 0.9985, 0.0], ["Ga", 0.669, 0.3322, 0.9996], ["Ga", 0.837, 0.6671, 0.9983], ["Ga", 0.8343, 0.1661, 0.9995], ["N", 0.1659, 0.6638, 0.0139], ["N", 0.3338, 0.9986, 0.0139], ["N", 0.1687, 0.1642, 0.0149], ["N", 0.3344, 0.4979, 0.0145], ["N", 0.4995, 0.8299, 0.0143], ["N", 0.4988, 0.3307, 0.0124], ["N", 0.6702, 0.6647, 0.015], ["N", 0.8337, 0.0003, 0.0152], ["N", 0.667, 0.1661, 0.0144], ["N", 0.8353, 0.4993, 0.0137], ["N", 0.0024, 0.8298, 0.015], ["N", 0.0002, 0.3315, 0.0148], ["Ga", 0.166, 0.6658, 0.0579], ["Ga", 0.3331, 1.0, 0.058], ["Ga", 0.1677, 0.1671, 0.0585], ["Ga", 0.3336, 0.4997, 0.0582], ["Ga", 0.4994, 0.8328, 0.0583], ["Ga", 0.4998, 0.3328, 0.0575], ["Ga", 0.6676, 0.666, 0.0584], ["Ga", 0.8332, 0.0009, 0.0588], ["Ga", 0.6669, 0.1669, 0.0581], ["Ga", 0.8342, 0.5004, 0.0576], ["Ga", 0.0, 0.8318, 0.0586], ["Ga", 0.9999, 0.3336, 0.0581], ["N", 0.0, 0.5, 0.0728], ["N", 0.1667, 0.8333, 0.0728], ["N", 0.0, 0.0, 0.0728], ["N", 0.1667, 0.3333, 0.0728], ["N", 0.3333, 0.6667, 0.0728], ["N", 0.3333, 0.1667, 0.0728], ["N", 0.5, 0.5, 0.0728], ["N", 0.6667, 0.8333, 0.0728], ["N", 0.5, 0.0, 0.0728], ["N", 0.6667, 0.3333, 0.0728], ["N", 0.8333, 0.6667, 0.0728], ["N", 0.8333, 0.1667, 0.0728], ["Ga", 0.0, 0.5, 0.1168], ["Ga", 0.1667, 0.8333, 0.1168], ["Ga", 0.0, 0.0, 0.1168], ["Ga", 0.1667, 0.3333, 0.1168], ["Ga", 0.3333, 0.6667, 0.1168], ["Ga", 0.3333, 0.1667, 0.1168], ["Ga", 0.5, 0.5, 0.1168], ["Ga", 0.6667, 0.8333, 0.1168], ["Ga", 0.5, 0.0, 0.1168], ["Ga", 0.6667, 0.3333, 0.1168], ["Ga", 0.8333, 0.6667, 0.1168], ["Ga", 0.8333, 0.1667, 0.1168], ["N", 0.1667, 0.6667, 0.1312], ["N", 0.3333, 1.0, 0.1312], ["N", 0.1667, 0.1667, 0.1312], ["N", 0.3333, 0.5, 0.1312], ["N", 0.5, 0.8333, 0.1312], ["N", 0.5, 0.3333, 0.1312], ["N", 0.6667, 0.6667, 0.1312], ["N", 0.8333, 1.0, 0.1312], ["N", 0.6667, 0.1667, 0.1312], ["N", 0.8333, 0.5, 0.1312], ["N", 0.0, 0.8333, 0.1312], ["N", 1.0, 0.3333, 0.1312], ["Ga", 0.1667, 0.6667, 0.1753], ["Ga", 0.3333, 1.0, 0.1753], ["Ga", 0.1667, 0.1667, 0.1753], ["Ga", 0.3333, 0.5, 0.1753], ["Ga", 0.5, 0.8333, 0.1753], ["Ga", 0.5, 0.3333, 0.1753], ["Ga", 0.6667, 0.6667, 0.1753], ["Ga", 0.8333, 1.0, 0.1753], ["Ga", 0.6667, 0.1667, 0.1753], ["Ga", 0.8333, 0.5, 0.1753], ["Ga", 0.0, 0.8333, 0.1753], ["Ga", 1.0, 0.3333, 0.1753], ["N", 0.0, 0.5, 0.1897], ["N", 0.1667, 0.8333, 0.1897], ["N", 0.0, 0.0, 0.1897], ["N", 0.1667, 0.3333, 0.1897], ["N", 0.3333, 0.6667, 0.1897], ["N", 0.3333, 0.1667, 0.1897], ["N", 0.5, 0.5, 0.1897], ["N", 0.6667, 0.8333, 0.1897], ["N", 0.5, 0.0, 0.1897], ["N", 0.6667, 0.3333, 0.1897], ["N", 0.8333, 0.6667, 0.1897], ["N", 0.8333, 0.1667, 0.1897], ["Ga", 0.0, 0.5, 0.2337], ["Ga", 0.1667, 0.8333, 0.2337], ["Ga", 0.0, 0.0, 0.2337], ["Ga", 0.1667, 0.3333, 0.2337], ["Ga", 0.3333, 0.6667, 0.2337], ["Ga", 0.3333, 0.1667, 0.2337], ["Ga", 0.5, 0.5, 0.2337], ["Ga", 0.6667, 0.8333, 0.2337], ["Ga", 0.5, 0.0, 0.2337], ["Ga", 0.6667, 0.3333, 0.2337], ["Ga", 0.8333, 0.6667, 0.2337], ["Ga", 0.8333, 0.1667, 0.2337], ["N", 0.1667, 0.6667, 0.2481], ["N", 0.3333, 1.0, 0.2481], ["N", 0.1667, 0.1667, 0.2481], ["N", 0.3333, 0.5, 0.2481], ["N", 0.5, 0.8333, 0.2481], ["N", 0.5, 0.3333, 0.2481], ["N", 0.6667, 0.6667, 0.2481], ["N", 0.8333, 1.0, 0.2481], ["N", 0.6667, 0.1667, 0.2481], ["N", 0.8333, 0.5, 0.2481], ["N", 0.0, 0.8333, 0.2481], ["N", 1.0, 0.3333, 0.2481], ["H", 0.3333, 1.0, 0.271], ["H", 0.1667, 0.1667, 0.271], ["H", 0.3333, 0.5, 0.271], ["H", 0.5, 0.8333, 0.271], ["H", 0.6667, 0.6667, 0.271], ["H", 0.6667, 0.1667, 0.271], ["H", 0.8333, 0.5, 0.271], ["H", 0.0, 0.8333, 0.271], ["H", 1.0, 0.3333, 0.271], ["O", 0.6574, 0.8417, 0.6744], ["Sc", 0.1014, 0.4982, 0.8642], ["O", 0.3877, 0.0467, 0.8027], ["O", 0.3296, 0.6642, 0.6695], ["O", 0.9678, 0.5516, 0.8459], ["N", 0.0063, 0.4893, 0.9548], ["O", 0.9965, 0.6537, 0.7194], ["Hf", 0.8279, 0.3115, 0.9313], ["O", 0.5567, 0.8464, 0.8396], ["Hf", 0.3685, 0.0996, 0.7094], ["N", 0.3054, 0.2327, 0.7303], ["N", 0.8501, 0.6804, 0.955], ["Hf", 0.0014, 0.1649, 0.8739], ["O", 0.878, 0.706, 0.7897], ["N", 0.1612, 0.3169, 0.9582], ["N", 0.6004, 0.8486, 0.9031], ["O", 0.5253, 0.3784, 0.9005], ["Hf", 0.8316, 0.8511, 0.935], ["O", 0.2643, 0.7075, 0.8398], ["Sc", 0.7288, 0.0153, 0.8165], ["Sc", 0.2799, 0.1432, 0.8129], ["O", 0.4556, 0.2992, 0.7889], ["O", 0.3544, 0.7504, 0.7238], ["Hf", 0.6651, 0.5008, 0.9336], ["O", 0.8335, 0.4991, 0.9092], ["Hf", 0.015, 0.6641, 0.9335], ["Sc", 0.3482, 0.9871, 0.937], ["O", 0.1634, 0.3294, 0.6718], ["Sc", 0.4979, 0.6876, 0.9345], ["O", 0.1407, 0.8771, 0.8349], ["O", 0.1957, 0.2415, 0.7821], ["Hf", 0.5891, 0.9971, 0.8802], ["O", 0.1229, 0.6902, 0.7755], ["O", 0.6998, 0.0639, 0.7267], ["O", 0.7871, 0.0172, 0.8609], ["O", 0.7882, 0.8814, 0.7974], ["O", 0.3489, 0.2035, 0.6717], ["O", 0.3995, 0.7735, 0.7851], ["O", 0.6923, 0.3537, 0.6712], ["O", 0.155, 0.6307, 0.9011], ["Sc", 0.0059, 0.3292, 0.697], ["Sc", 0.256, 0.8367, 0.8037], ["Hf", 0.1059, 0.0919, 0.7473], ["O", 0.8237, 0.1769, 0.9588], ["O", 0.8486, 0.3503, 0.7198], ["O", 0.5177, 0.5967, 0.8529], ["Sc", 0.2212, 0.5936, 0.7596], ["O", 0.9052, 0.1547, 0.7924], ["Hf", 0.516, 0.899, 0.7507], ["O", 0.4173, 0.0067, 0.7446], ["O", 0.997, 0.3393, 0.9018], ["O", 0.3549, 0.5327, 0.9073], ["O", 0.0124, 0.5021, 0.6711], ["O", 0.8405, 0.6585, 0.6737], ["Hf", 0.3318, 0.3595, 0.6947], ["Hf", 0.8389, 0.2315, 0.7604], ["O", 0.9836, 0.1747, 0.7282], ["O", 0.028, 0.7744, 0.8954], ["Sc", 0.855, 0.6133, 0.8702], ["Hf", 0.5562, 0.2589, 0.8701], ["O", 0.6435, 0.1572, 0.8433], ["Hf", 0.9699, 0.8895, 0.8171], ["O", 0.4859, 0.0435, 0.6758], ["O", 0.166, 0.9698, 0.721], ["O", 0.5285, 0.5288, 0.958], ["O", 0.1545, 0.8205, 0.6724], ["O", 0.3026, 0.132, 0.9553], ["O", 0.6854, 0.3525, 0.9573], ["Hf", 0.1411, 0.1523, 0.9366], ["O", 0.8434, 0.7764, 0.8516], ["Sc", 0.3923, 0.4139, 0.7662], ["O", 0.3857, 0.9647, 0.8897], ["Sc", 0.4906, 0.6855, 0.6986], ["O", 0.49, 0.9926, 0.9593], ["N", 0.2397, 0.4396, 0.8438], ["O", 0.2834, 0.4984, 0.7881], ["Sc", 0.9153, 0.5705, 0.7689], ["N", 0.7575, 0.3429, 0.7829], ["O", 0.9616, 0.3017, 0.8427], ["Hf", 0.0994, 0.3225, 0.8067], ["O", 0.5681, 0.2466, 0.726], ["O", 0.993, 0.9837, 0.9619], ["O", 0.9661, 0.967, 0.6734], ["O", 0.6581, 0.1855, 0.902], ["O", 0.4936, 0.5191, 0.6721], ["Sc", 0.672, 0.1809, 0.695], ["O", 0.677, 0.825, 0.9607], ["Hf", 0.1784, 0.6646, 0.695], ["Sc", 0.199, 0.8043, 0.8719], ["O", 0.026, 0.4118, 0.7758], ["O", 0.9455, 0.0227, 0.9081], ["O", 0.3246, 0.6421, 0.9583], ["O", 0.4012, 0.5145, 0.7262], ["O", 0.3853, 0.2426, 0.8512], ["Hf", 0.8, 0.4985, 0.7035], ["O", 0.6278, 0.8017, 0.7347], ["O", 0.0609, 0.1001, 0.8352], ["O", 0.7117, 0.6771, 0.9048], ["O", 0.6386, 0.0616, 0.7808], ["N", 0.1908, 0.2392, 0.8952], ["Hf", 0.1733, 0.474, 0.9327], ["O", 0.5477, 0.6071, 0.7863], ["O", 0.1741, 0.8258, 0.9569], ["O", 0.1122, 0.9846, 0.7833], ["O", 0.6987, 0.4256, 0.851], ["O", 0.1398, 0.4981, 0.72], ["Hf", 0.5416, 0.1937, 0.7735], ["Sc", 0.8071, 0.9789, 0.7046], ["Hf", 0.4014, 0.6379, 0.8228], ["O", 0.9026, 0.8909, 0.7315], ["Hf", 0.6718, 0.7805, 0.868], ["O", 0.7425, 0.5698, 0.7392], ["Sc", 0.8109, 0.3533, 0.8289], ["Hf", 0.9953, 0.8306, 0.699], ["O", 0.8329, 0.1625, 0.6732], ["Hf", 0.7237, 0.7237, 0.7658], ["Hf", 0.3594, 0.4002, 0.8754]]}, "definitions": "The barrier for holes is the channel's valence edge less the insulator's, and that for electrons is the insulator's conduction edge less the channel's. By our own rule, the glass's valence edge passes over one filled level for every 20 anions, which in oxides usually puts it 0.2 to 0.7 eV under the highest, and with nitrogen can put it further. Its conduction edge passes over up to as many empty levels that are spread over fewer than ten atoms.", "run_times": ["r²SCAN and HSE06 on the channel's crystal (4 atoms): 11 s on 16 vCPUs (Intel Xeon).", "melt, quench and vibrations of the glass with PET-MAD, 6 runs (103 atoms): 2,194 to 2,253 s each on 4 vCPUs (AMD EPYC).", "r²SCAN relaxation of the glass in the DFT code, 6 runs (103 atoms): 205 to 877 s each on 16 vCPUs (AMD EPYC, Intel Xeon).", "levels of the glass in the DFT code, once with HSE06 and twice with dielectric-dependent PBE0, 6 runs (103 atoms): 494 to 737 s each on 16 vCPUs (AMD EPYC, Intel Xeon).", "melt and quench of the insulator on the channel with PET-MAD, 10 runs (285 atoms): 763 to 2,072 s each on 16 vCPUs (AMD EPYC, Intel Xeon).", "r²SCAN relaxation of the stack in the DFT code, 10 runs (375 atoms): 367 to 863 s each on 16 vCPUs (AMD EPYC, Intel Xeon)."]}